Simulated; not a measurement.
{"formula": "LaScO3", "space_group": "Pnma", "property": "a calculation that gave no result", "of": {"calculation": "a search for hops in a learned potential", "settings": {"ion": "O", "by": "interstitial"}}, "method": {"name": "a search for hops in a learned potential, for the crystal as relaxed in r²SCAN", "program": "UPET 0.3.1, and the DFT code"}, "notes": ["The remaining notes are on the crystal's structure and ground state.", "The gap in r²SCAN is typically 20 to 30% too narrow, by our tests."], "structure": {"cell": {"a": 5.796, "b": 8.097, "c": 5.678}, "sites": [["La", "4c", 0.0438, 0.25, 0.4891], ["Sc", "4a", 0, 0, 0], ["O", "4c", 0.4679, 0.25, 0.598], ["O", "8d", 0.2042, 0.5522, 0.7043]], "relaxed_in": "r²SCAN", "starting_structure": "a measured one from the Crystallography Open Database"}, "ground_state": {"method": "r²SCAN", "program": "dft", "energy_above_hull_meV_per_atom": 0, "magnetic_order": "none"}, "notes_on_the_results": {"notes": ["No barrier is given for interstitial O, since the search in the learned potential failed to reach the saddle of a hop that may decide the barrier, and a second search, in PET-OMat, gave no sound path either. So DFT had no sound path to calculate. The search ran in the learned potential PET-MAD, in a supercell of 80 atoms that repeats every 11.4 Å, with the crystal's lattice held. The interstitial and its saddles were then relaxed again in a cell of 320 atoms (16.2 Å), whose energies are given. The potential has no notion of charge. The interstitial can rest in several forms. The lowest turned up only along one of the paths, and is a pair of O atoms 2.32 Å apart that share one O2 site. Form A, which is 1.35 eV higher, is at (0.08, 0.25, 0.98), with 2 Sc at 2.13 Å and 1 O at 1.45 Å. Form B, which is 1.40 eV higher, is at (0.19, 0.02, 0.31), with 2 Sc at 2.13 to 2.16 Å and 1 O at 1.45 Å. Form C, which is 1.49 eV higher, is a pair of O atoms 1.44 Å apart that share one O1 site. Form D, which is 1.51 eV higher, is at (0.23, 0.04, 0.73), with 2 Sc at 2.11 to 2.15 Å and 1 O at 1.45 Å. Energies are counted from the interstitial's lowest form. The interstitial's lowest hops are one from form A to form D, in which 2 atoms move together, by 2.38 and 0.81 Å, with its saddle at 1.48 eV in the smaller cell; one from form A to form B, in which 2 atoms move together, by 2.38 and 2.32 Å, at 1.49 eV in the smaller cell; one from form B to form C, in which 3 atoms move together, by 2.86, 0.88 and 0.82 Å, at 1.49 eV in the smaller cell; one from form B to form C, in which 3 atoms move together, by 2.31, 2.30 and 0.82 Å, at 1.49 eV; one from form A to form D, in which 2 atoms move together, by 2.30 and 0.81 Å, at 1.51 eV in the smaller cell. A saddle that is given only for the smaller cell couldn't be followed into the larger. Of 34 candidate hops, 9 were followed to a saddle. As the potential relaxes them, without DFT, the hops that it followed to a saddle cross the crystal along b at 1.49 eV, which is at best an upper limit. That figure doesn't count as a value. Halfway along, and roughly relaxed by the potential in the smaller cell, one hop whose saddle wasn't reached lies at 0.65 eV. The search broke down there, so that is no result. Its band had its highest image at 28.91 eV when given up, which is no result either. The search was then repeated with PET-OMat as the potential. As the potential relaxes them, without DFT, the hops that it followed to a saddle cross the crystal along c at 0.61 eV, which fails a check and may be far off. That figure doesn't count as a value. Halfway along, and roughly relaxed by the potential in the smaller cell, one hop whose saddle wasn't reached lies at 0.25 eV. The search broke down there, so that is no result. Every barrier, place, length and energy here, but the perfect crystal's, comes from structures that the learned potential relaxed and DFT didn't. Fixed settings of the search for hops, unless a run says otherwise: BFGS relaxes the defect's forms to 0.015 eV/Å or for 150 steps, whichever comes first. A band starts with 5 to 9 images between its ends, and has springs of 1 eV/Å² and the improved tangent. FIRE moves it to 0.3 eV/Å or for 25 steps, and then, with its top image climbing and looser limits for the others, to 0.04 eV/Å or for 80 steps. A band that passes a resting place is split there. A top image that hasn't settled is then moved on its own, by BFGS. A hop is given up if its ends relax to other places, if over 0.12 eV/Å is left on its top image, or if an atom jumps over 2.2 Å between images. In a larger cell BFGS relaxes each form and saddle to 0.01 eV/Å or for 110 steps, with a saddle kept from moving along its band. Any band still running 120 minutes into the search is stopped, and so is any relaxation at 180 minutes. Within one search, any second potential only recalculates the energies, with no atom moved, and its figures aren't given here.", "In hindsight, the atoms don't move in step in the hops whose moves are 2.38 and 0.81 Å; and 2.38 and 2.32 Å; and 2.86, 0.88 and 0.82 Å, though they're said to move together. At the top of each path, at least one of them has under a third of the fastest one's pace, for the length of its move."]}, "run_times": {"this_calculation": ["The learned potential PET-MAD, relaxations and nudged elastic bands for an interstitial's hops (81 atoms, at least 9 paths, minima and saddles relaxed again with 321 atoms): 2.0 h on 16 vCPUs (AMD EPYC).", "The learned potential PET-OMat, relaxations and nudged elastic bands for an interstitial's hops (81 atoms, at least 21 paths, minima and saddles relaxed again with 321 atoms): 78 min on 16 vCPUs (AMD EPYC).", "Together these used 53 vCPU-hours."]}}